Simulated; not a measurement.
{"formula": "NiAlW2O8", "space_group": "P1", "property": "piezoelectric response", "method": {"name": "r²SCAN+U (U = 2.4 eV on Ni and 3 eV on W), from the Berry phases and stresses of strained cells, the Born charges and the vibrations at Γ, at 0 K, with those charges from Berry phases, and with the electronic permittivity in HSE06, in its magnetic order", "program": "dft", "known_error": "In our tests of r²SCAN on three crystals like wurtzite, d₃₃ was 2 to 20% from the measured one, and a soft crystal's coefficients, or those whose electrons' and atoms' parts largely cancel, can be much further off; none of those tests was on a magnet."}, "notes": ["Perturbation theory here doesn't take r²SCAN with spin, so the electronic permittivity, on which k² and g rest in part, is HSE06's. In our tests HSE06's electronic permittivity was 5% below the measured one in MnO, and 7 to 25% below PBEsol+U's in four oxides.", "The coefficients are the independent ones of one domain, in Voigt's notation, with x along a and y in the plane of a and b. e is for a held strain, and d for a free crystal. Both change sign in the inverted crystal.", "The values leave out spin–orbit coupling.", "The remaining notes are on the crystal's structure and ground state.", "The gap in r²SCAN+U may be too narrow, but a U on Mo or W can also open a gap in a crystal that is really a metal.", "The magnetic orders were compared without spin–orbit coupling, which is strong on W, and can change which is lowest.", "r²SCAN+U can choose the wrong magnetic order, or give one to a crystal that really has none."], "caution": "The crystal's structure or ground state is in some doubt; see the notes after the results.", "values": {"largest_longitudinal_e_C_per_m2": 1.09, "largest_longitudinal_d_pC_per_N": 5.1, "largest_shear_d_pC_per_N": 9.9, "size_of_hydrostatic_d_pC_per_N": 2.1, "largest_longitudinal_g_mV_m_per_N": 39.8, "largest_thickness_coupling_k2_percent": 3.1, "largest_shear_thickness_coupling_k2_percent": 6.0, "largest_clamped_film_e31f_C_per_m2": 1.17, "largest_harvesting_figure_GPa": 9.9, "e_C_per_m2": {"e11": 0.21, "e12": 0.39, "e13": 0.32, "e14": 0.62, "e15": 0.25, "e16": -0.06, "e21": 0.18, "e22": -0.47, "e23": -0.31, "e24": 0.16, "e25": -0.12, "e26": 0.14, "e31": 0.21, "e32": 0.32, "e33": 0.17, "e34": -0.74, "e35": 0.07, "e36": -0.05}, "d_pC_per_N": {"d11": -0.1, "d12": 0.9, "d13": 0.3, "d14": 7.4, "d15": 2.5, "d16": -0.3, "d21": 1.5, "d22": -1.6, "d23": -1.0, "d24": 1.7, "d25": -0.6, "d26": 1.3, "d31": 0.4, "d32": 0.7, "d33": 0.2, "d34": -8.7, "d35": -0.3, "d36": -0.7}}, "structure": {"cell": {"a": 4.973, "b": 5.528, "c": 9.017, "alpha": 90.27, "beta": 90.61, "gamma": 90.8}, "sites": [["Ni", "1a", 0, 0, 0], ["Ni", "1a", 0.4987, 0.2886, 0.5006], ["Al", "1a", 0.001, 0.9857, 0.5008], ["Al", "1a", 0.4979, 0.3006, 0.0016], ["W", "1a", 0.0055, 0.4792, 0.7511], ["W", "1a", 0.5061, 0.8215, 0.7479], ["W", "1a", 0.5122, 0.8234, 0.2457], ["W", "1a", 0.9971, 0.4794, 0.2527], ["O", "1a", 0.14, 0.2571, 0.3775], ["O", "1a", 0.1542, 0.7675, 0.3598], ["O", "1a", 0.1593, 0.7628, 0.8564], ["O", "1a", 0.1753, 0.2831, 0.8839], ["O", "1a", 0.3181, 0.0172, 0.6082], ["O", "1a", 0.319, 0.5319, 0.6371], ["O", "1a", 0.3287, 0.5303, 0.1355], ["O", "1a", 0.3502, 0.0456, 0.1134], ["O", "1a", 0.6383, 0.0402, 0.881], ["O", "1a", 0.6739, 0.5231, 0.8617], ["O", "1a", 0.6765, 0.0114, 0.3879], ["O", "1a", 0.6838, 0.5276, 0.3601], ["O", "1a", 0.824, 0.2871, 0.1126], ["O", "1a", 0.8262, 0.7621, 0.1309], ["O", "1a", 0.8306, 0.7609, 0.6277], ["O", "1a", 0.8577, 0.258, 0.6189]], "relaxed_in": "r²SCAN+U (U = 2.4 eV on Ni and 3 eV on W)", "starting_structure": "a calculated one from the Materials Project"}, "ground_state": {"method": "r²SCAN+U", "program": "dft", "energy_above_hull_meV_per_atom": 48, "magnetic_order": "antiferromagnetic"}, "notes_on_the_results": {"notes": ["Elastic constants, with the atoms free and no field: C₁₁ = 355, C₁₂ = 143, C₁₃ = 147, C₂₂ = 334, C₂₃ = 157, C₃₃ = 290, C₄₄ = 86.4, C₅₅ = 121 and C₆₆ = 104 GPa, among others.", "The longitudinal e is largest in size along (x, y, z) = (0.05, −0.69, 0.72), at +1.09 C/m². Of that, −0.03 comes from the electrons with the atoms held, and +1.12 from the atoms' shifts.", "A plate's most nearly longitudinal thickness vibration has a coupling k² of up to 3.1%, with the plate's normal along (x, y, z) = (−0.06, −0.63, 0.77). Along it, the static permittivity with the cell held is 13.8, and the stiffness against stretching is 304 GPa. A shear thickness vibration's k² is up to 6.0%, with the normal along (x, y, z) = (−0.33, 0.00, 0.94). Its motion is along (x, y, z) = (0.20, 0.98, 0.03), with an e of 0.84 C/m² in size and a stiffness at zero field of 88.5 GPa. The static permittivity along that normal is 14.2.", "In a film that its substrate holds in the plane, the transverse coefficient e₃₁,f, which is the charge on its faces for a stretch in the plane, is up to 1.17 C/m² in size, with the film's normal along (x, y, z) = (−0.64, −0.37, 0.67). With that normal, e₃₁,f is −1.17 C/m² for a stretch along (x, y, z) = (0.27, 0.71, 0.65), against +0.16 for one across that. Of the −1.17, −0.07 comes from the electrons with the atoms held, and −1.10 from the atoms' shifts. The harvesting figure e₃₁,f²/ε is up to 9.9 GPa, with the normal along (x, y, z) = (−0.55, −0.43, 0.72), where e₃₁,f is 1.15 C/m² in size and the film's relative permittivity is 15.3.", "In size, the largest longitudinal d is 5.1 pC/N, along (x, y, z) = (−0.16, −0.65, 0.74). The largest voltage coefficient g of a plate with electrodes on its faces, which is d over the free crystal's permittivity, both along its normal, is 39.8 mV m/N, along (x, y, z) = (−0.15, −0.64, 0.75). The largest shear coefficient of any cut is 9.9 pC/N in size, with the field along (x, y, z) = (−0.34, 0.00, 0.94), and the shear in a plane that contains the field. The hydrostatic coefficient, which is the polarisation that an equal pressure on all sides gives, is 2.1 pC/N in size.", "For comparison, the crystal was relaxed again and calculated wholly in PBEsol, with a U of 6.2 eV on Ni and 6.2 eV on W. Its volume there is 0.2% larger. Its gap on the k-mesh is then 1.96 eV. That gives a largest longitudinal e of 1.07 C/m² and d of 4.8 pC/N. That relaxation, and any run in PBEsol with phonons or Berry phases, count in this record's times, but not in its values.", "The remaining notes are on the crystal's structure and ground state.", "The ground state's band edges weren't searched for again with spin–orbit coupling, so its gap with that may be too wide."]}, "run_times": {"this_property": ["r²SCAN+U finite-difference Γ-point phonons with their ground state (48 atoms, 60 k-points, spin-polarised): 10 h on 16 vCPUs (Intel Xeon).", "r²SCAN+U single point with Berry-phase polarisation, 158 runs (48 atoms, spin-polarised): from 2.9 min to 17 min (both of those: 128 k-points) on 16 vCPUs, summing to 16 h.", "HSE06 single point (48 atoms, 16 k-points, spin-polarised): 38 min on 16 vCPUs (Intel Xeon).", "HSE06 DFPT permittivity and Born charges with their ground state (48 atoms, 16 k-points, further k-points of its own for the field's response, spin-polarised): 69 min on 32 vCPUs (Intel Xeon).", "PBEsol+U single point, 3 runs (48 atoms, spin-polarised): from 32 s (24 k-points) to 2.3 min (96 k-points) on 16 vCPUs (Intel Xeon), summing to 4.1 min.", "PBEsol+U search for the lowest filling of the orbitals (48 atoms, 8 k-points, spin-polarised, light settings): 74 s on 16 vCPUs (AMD EPYC).", "PBEsol+U relaxation (48 atoms, 24 k-points, spin-polarised, 10 steps): 1.7 min on 16 vCPUs (Intel Xeon).", "PBEsol+U single point with band energies, 3 runs (48 atoms, 96 k-points, spin-polarised): from 5.6 min (bands at 53 k-points) to 6.8 min (bands at 82 k-points) on 16 vCPUs (Intel Xeon), summing to 18 min.", "PBEsol+U DFPT Γ-point phonons, permittivity and Born charges with their ground state (48 atoms, 36 k-points, further k-points of its own for the field's response, spin-polarised): 66 min on 16 vCPUs (Intel Xeon).", "PBEsol+U single point with Berry-phase polarisation, 13 runs (48 atoms, 112 k-points, spin-polarised): 3.0 to 6.8 min each on 16 vCPUs (Intel Xeon), summing to 55 min.", "Together these used 502 vCPU-hours."]}}